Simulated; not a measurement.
{"step": "COOH* → CO2* + H*", "face": "CoSi₂(111)", "about": "Part of a network of reactions for the thermal atomic layer deposition of CoSi2 on itself. The slab was cut from the crystal at rev-vdW-DF2's lattice (a = 5.349 Å), and is 10.7 Å thick, with its lowest 50% of atoms held and Si outermost. In rev-vdW-DF2 it had the lowest surface energy of 18 endings of 9 low-index faces that aren't polar, each in its smallest cell, at chemical potentials midway between those of the film's equilibria with its two neighbouring solids. In rev-vdW-DF2's tests of this slab with Cl, CO and an adatom, a finer k-mesh than the energies' moved an energy of adsorption by up to 0.02 eV (1.6%), a wider cell (where the site was the same) by 0.01 eV (1.2%), and more held layers by 0.09 eV (7.5%), where the percentages are of those energies' mean size.", "method": "Plane-wave PAW DFT in our DFT code. rev-vdW-DF2 made the structures and vibrations, from starts that learned potentials proposed, and r²SCAN+rVV10, optB88-vdW and RPBE are single points on those structures. optB88-vdW is close kin to rev-vdW-DF2, so their agreement shows little, and RPBE has no dispersion, so it binds large fragments too weakly. A star marks what is adsorbed. Each fragment is alone in its cell on a clean face, where a film that grows is crowded and rough. Energies are electronic, with no zero-point energy unless they say so. The slab is Co36Si72, with its lowest 54 atoms held, in a cell of 1.12 nm² by 27.5 Å, with a dipole correction. Its k-mesh is 2×2 shifted for structures and 3×3 shifted for energies, which are extrapolated from a Gaussian smearing of 0.2 eV. Each energy had a search for lower electronic states. rev-vdW-DF2's also tested for a magnet, and the other methods have spin only where it found one. Wavenumbers are with the slab held still, so by the reduced mass the stretch of a bond to one of its atoms is too low, by up to about half where that atom is much the lighter. Reactants and products are each at their lowest found, and apart, from runs that aren't among those timed here. Atoms count as bonded within 1.22 times the sum of their covalent radii plus 0.1 Å, and hollows of different stacking aren't told apart.", "search": "The learned potential PET-MAD began 18 scans and 40 guesses with the bonds half made, and refined the lowest, which it also tried at 24 other places. Another learned potential climbed from 32 copies of the lowest tops. DFT tried 2 of the lowest paths, and a lower one may exist. Moves between sites and conformers are taken to be faster than the step. One calculator jumped between all these structures, which is the likely cause of any warning on its trajectory's energy.", "known_errors": ["Against 15 barriers of small molecules on Ru, Rh, Ir and NiAl, derived from measurements (three are those of functionals that match molecular beams, one of them RPBE), the mean absolute error was 0.41 eV (46% of the mean size) in rev-vdW-DF2, 0.50 (55%) in r²SCAN+rVV10, 0.35 (39%) in optB88-vdW and 0.16 (18%) in RPBE. On average rev-vdW-DF2 put the 7 from the gas 0.56 eV (77%) too low, the 5 splittings on the surface 0.29 eV (31%) too low and the 3 recombinations 0.28 eV (22%) too high. In rev-vdW-DF2, 29 differences between them of over 0.2 eV (0.87 on average) were 58% off, and 86% had the right sign. So rev-vdW-DF2 missed our pass mark (0.2 eV and 25%, with differences under 50% off and 85% right in sign). RPBE met it. Trends between faces are barely tested. No measured case had a halogen, a precursor or a large ligand, or was on Mo or a silicide.", "A random 162 steps were searched again on PET-MAD alone, about three times as hard and from another seed. In rev-vdW-DF2 its top was over 0.1 eV lower (about 14% of a typical barrier) in 24, and that much higher in 11. Only 10 of the lower ones were converged saddles that lead to the products, and those were at most 0.5 eV lower.", "As a test of the program alone, VASP made r²SCAN+rVV10 single points on the same structures for 1099 steps of smaller fragments without spin. Its barriers differed from our DFT code's by a mean 0.004 eV (0.6% of their mean size), and by at most 0.03."], "outcome": "The top is a saddle that was converged on DFT's forces, with a negative curvature along its mode. DFT relaxations from its two sides gave the structures before and after it. Those could stop at 0.05 eV/Å, so either may be a shelf and no true minimum.", "top_above_the_reactants_eV": {"rev-vdW-DF2": 1.02, "r²SCAN+rVV10": 1.13, "optB88-vdW": 1.01, "RPBE": 1.07, "range": "0.12 eV, 11% of their mean size (0.12 eV without RPBE)"}, "reaction_energy_eV": {"rev-vdW-DF2": -0.33, "r²SCAN+rVV10": -0.39, "optB88-vdW": -0.33, "RPBE": -0.25, "range": "0.14 eV, 43% of their mean size (0.06 eV without RPBE)", "signs": "agree"}, "rates": {"about": "By transition-state theory, at kT/h over the highest in free energy of the top and the two sides, with no tunnelling, diffusion or count of equivalent paths. Where two fragments meet, a constant is per site, and is to be multiplied by both coverages. The adsorbate's atoms vibrate harmonically on a rigid slab, with imaginary modes and those under 50 cm⁻¹ raised to that, which understates the entropy of what is loosely bound.", "°C": [200, 300, 400], "forward": {"rev-vdW-DF2_zero_point_change_to_the_top_eV": -0.19, "rev-vdW-DF2_prefactor_over_the_top_at_300_°C_per_s": "7.1e+12", "log10_rate_constant_per_s": {"rev-vdW-DF2": [3.9, 5.6, 6.7], "r²SCAN+rVV10": [2.8, 4.6, 5.9], "optB88-vdW": [4.1, 5.7, 6.8], "RPBE": [3.4, 5.1, 6.3], "range": [1.3, 1.1, 0.9], "range_without_RPBE": [1.3, 1.1, 0.9]}}, "backward": {"rev-vdW-DF2_zero_point_change_to_the_top_eV": -0.05, "rev-vdW-DF2_prefactor_over_the_top_at_300_°C_per_s": "1.6e+13", "log10_rate_constant_per_s": {"rev-vdW-DF2": [-0.7, 1.8, 3.5], "r²SCAN+rVV10": [-2.5, 0.3, 2.3], "optB88-vdW": [-0.5, 1.9, 3.7], "RPBE": [-0.3, 2.1, 3.8], "range": [2.2, 1.8, 1.5], "range_without_RPBE": [2.0, 1.6, 1.4]}}}, "in_rev-vdW-DF2": {"apart": {"COOH*": "O to 1 Si; C to 1 Co and 1 Si", "H*": "H to 1 Co and 1 Si", "CO2*": "O to 1 Si (×2); C to 1 Co and 2 Si"}, "along_the_path": {"before": {"eV_against_the_top_on_the_structures_mesh": -1.02, "parting_O3–H4_Å": 0.98, "bonded": "O to 1 Si; C to 1 Co and 1 Si"}, "top": {"eV_against_the_top_on_the_structures_mesh": 0.0, "parting_O3–H4_Å": 1.4, "bonded": "O to 1 Si; C to 1 Co and 1 Si; H to 1 Si"}, "after": {"eV_against_the_top_on_the_structures_mesh": -0.7, "parting_O3–H4_Å": 2.73, "bonded": "O to 1 Si; C to 1 Co and 1 Si; H to 1 Si"}}, "at_the_top": {"bonds_to_the_slab_Å": {"O1–Si(s)": [1.75], "C2–Co(s)": [1.96], "C2–Si(s)": [2.32], "H4–Si(s)": [1.68]}, "own_bonds_Å": {"O1–C2": 1.34, "C2–O3": 1.26}, "bader_charge_e": -1.14, "bader_charges_e": {"O1": -1.28, "C2": 1.19, "O3": -1.04, "H4": -0.01}, "work_function_eV": {"clean": 5.15, "with_it": 5.52}, "d_band_centre_of_the_bonded_atoms_when_clean_eV": -1.26, "largest_move_of_a_slab_atom_Å": 0.17, "wavenumbers_cm-1": "1328i 113 148 216 362 457 546 666 764 1062 1312 1473", "structure_Å": "O1 0.00 0.00 1.69; C2 -0.95 0.90 1.39; O3 -1.37 1.63 2.33; H4 -1.69 2.80 1.63; Si(s) 0.55 -0.25 0.04; Co(s) -1.40 0.94 -0.51; Si(s) -1.44 3.24 0.03"}}, "run_times": ["a search for a fragment's poses with the learned potential PET-MAD (112 atoms): 907 s on 16 vCPUs (AMD EPYC).", "a search for a step's saddles with the learned potential PET-MAD (112 atoms): 2,325 s on 16 vCPUs (AMD EPYC).", "rev-vdW-DF2 search for a saddle and its ends in our DFT code, with the learned potential PET-MAD choosing the steps (112 atoms): 843 s on 16 vCPUs (AMD EPYC).", "rev-vdW-DF2 relaxation of a slab in our DFT code (108 atoms): 32 s on 16 vCPUs (AMD EPYC).", "rev-vdW-DF2 single point on a slab in our DFT code, with a search for lower electronic states, 3 runs (108 to 112 atoms): 19 to 380 s each on 16 vCPUs (AMD EPYC).", "r²SCAN+rVV10 single point on a slab in our DFT code, with a search for lower electronic states, 2 runs (108 to 112 atoms): 115 to 229 s each on 16 vCPUs (AMD EPYC).", "optB88-vdW single point on a slab in our DFT code, with a search for lower electronic states, 2 runs (108 to 112 atoms): 45 to 68 s each on 16 vCPUs (AMD EPYC).", "RPBE single point on a slab in our DFT code, with a search for lower electronic states, 2 runs (108 to 112 atoms): 34 to 61 s each on 16 vCPUs (AMD EPYC).", "searches for saddles and their ends with a learned potential, and not DFT (112 atoms): 15 s on one shared H100.", "rev-vdW-DF2 force constants of an adsorbate by finite differences in our DFT code (112 atoms): 481 s on 16 vCPUs (AMD EPYC)."]}